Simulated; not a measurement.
{"formula": "PaIrS4", "space_group": "Cccm", "property": "Bader charges", "method": {"name": "r²SCAN, with Bader's analysis of the density", "program": "our DFT code", "known_error": "In our tests on over 100 crystals, our DFT code's and VASP's mean charges of an element differed by 0.01 e in the median, and by about 0.3 e at most, in perchlorates, where our DFT code's match a calculation with all the electrons."}, "notes": ["Sites are numbered by element in the order of the structure's list, and are given only where an element's atoms differ by 0.05 e or more.", "A Bader charge is not an oxidation state: in a salt it's usually smaller, and in an alloy it also counts how the atoms share the space.", "Our own script averages the atoms' charges, and gives any maximum of the density on a bond between two like atoms of a non-metal or metalloid to those atoms.", "The values leave out spin–orbit coupling.", "The remaining notes are on the crystal's structure and ground state.", "Few compounds of Pa have been made, so a missing competing phase is likelier than usual."], "values": {"mean_charges_e": {"Pa": 2.32, "Ir": 0.54, "S": -0.71}, "charges_of_unlike_sites_e": {"S1": -0.83, "S2": -0.6}, "mean_basin_volumes_Å3": {"Pa": 18.6, "Ir": 16.0, "S": 24.9}}, "structure": {"cell": {"a": 7.687, "b": 9.59, "c": 7.274}, "sites": [["Pa", "4e", 0.25, 0.25, 0], ["Ir", "4a", 0, 0, 0.25], ["S", "8h", 0, 0.2532, 0.25], ["S", "8l", 0.2047, 0.9797, 0]], "relaxed_in": "r²SCAN", "starting_structure": "a calculated one from the Alexandria database"}, "ground_state": {"method": "r²SCAN", "program": "our DFT code", "energy_above_hull_meV_per_atom": 33, "magnetic_order": "none"}, "notes_on_the_results": {"notes": ["The remaining notes are on the crystal's structure and ground state.", "At its size, the gap in r²SCAN is typically 20 to 40% too narrow, by our tests, and can be under half the real one."]}, "run_times": {"this_property": ["Our DFT code, r²SCAN single point with Bader charges (12 atoms, 144 k-points): 69 s on 4 vCPUs (Intel Xeon)."]}}